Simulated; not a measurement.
{"formula": "Sc3Ru2Ag", "space_group": "P4/mmm", "property": "Mössbauer parameters", "of": {"nucleus": "99Ru"}, "method": {"name": "r²SCAN", "program": "dft", "known_error": "In our tests its isomer shifts missed 11 measured ones by 0.06 mm/s on average, of a range of 1.9."}, "notes": ["The parameters are for atoms at rest. Velocities are for the γ ray of 89.4 keV. The coupling is eQVzz, for the excited level's tabulated quadrupole moment Q of +231 mb (Stone, IAEA, INDC(NDS)-0833, 2021).", "The isomer shift is against Ru metal, from the density at the nucleus by a straight line that is fitted to the measured shifts of 11 sites. Four of those are complex ions, which we calculated in salts of our own choice. We haven't compared this nucleus's calculated couplings with measured ones."], "values": {"sites": {"Ru": {"isomer_shift_mm_per_s": -0.08, "quadrupole_coupling_mm_per_s": 0.31, "Vzz_1e21_V_per_m2": 4.0, "asymmetry": 0, "Vzz_axis": "along c"}}}, "structure": {"cell": {"a": 3.245, "c": 9.973}, "sites": [["Sc", "1a", 0, 0, 0], ["Sc", "2g", 0, 0, 0.3086], ["Ru", "2h", 0.5, 0.5, 0.1634], ["Ag", "1d", 0.5, 0.5, 0.5]], "relaxed_in": "r²SCAN", "starting_structure": "a calculated one, made by putting other elements into a structure from the Materials Project or the Crystallography Open Database and relaxing it with the learned potential PET-OMat"}, "ground_state": {"method": "r²SCAN", "program": "dft", "energy_above_hull_meV_per_atom": 0, "magnetic_order": "none"}, "notes_on_the_results": {"notes": ["By Löwdin's projections, Ru's d orbitals hold 7.60 electrons, and dxy + dx²−y² − (dxz + dyz)/2 − dz² is −0.04, with z along the axis of Vzz. These counts move charge from anions to cations, so they compare only between sites with like neighbours, and to about 0.03 electron. A positive imbalance makes Vzz more positive, but uneven p orbitals, which aren't counted, often outweigh it."]}, "run_times": {"this_property": ["r²SCAN single point with electric field gradients (6 atoms, 3,888 k-points): 11 s on 16 vCPUs (Intel Xeon).", "r²SCAN single point with electric field gradients (6 atoms, 1,800 k-points): 18 s on 4 vCPUs (AMD EPYC).", "r²SCAN single point (6 atoms, 864 k-points): 12 s on 4 vCPUs (AMD EPYC).", "Together these used 4.9 vCPU-minutes."]}}